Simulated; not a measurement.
{"formula": "Rh2PtZn3", "space_group": "P-3m1", "property": "electric field gradients and quadrupole couplings", "method": {"name": "r²SCAN", "program": "dft", "known_error": "These runs use's own PAW data, which differ from the ground state's."}, "notes": ["The gradients are for atoms at rest. Vzz is the tensor's principal value of largest size. A coupling is the size of eQVzz/h, for the isotope's tabulated quadrupole moment Q (Stone, IAEA, INDC(NDS)-0833, 2021). A site's number counts its element's sites in the structure's order.", "Spin–orbit coupling is left out, which can move the gradients at and beside Pt. In our tests it moved some heavy elements' by next to nothing, and Bi's in Bi₂Se₃ by over half.", "We haven't compared a gradient at Pt with measurement, so the known error doesn't cover it."], "caution": "Some of these results are doubtful; see the notes after them.", "values": {"sites": {"Rh1": {"Vzz_1e21_V_per_m2": -0.38, "asymmetry": 0.0}, "Rh2": {"Vzz_1e21_V_per_m2": null}, "Rh3": {"Vzz_1e21_V_per_m2": -0.09, "asymmetry": 0.0}, "Pt": {"Vzz_1e21_V_per_m2": 0.69, "asymmetry": 0.0, "Vzz_axis": "along c (towards a neighbouring Zn)"}, "Zn1": {"Vzz_1e21_V_per_m2": 0.09, "asymmetry": 0.0, "isotope": "67Zn", "quadrupole_coupling_size_MHz": 0.265, "highest_NQR_line_MHz": 0.079}, "Zn2": {"Vzz_1e21_V_per_m2": -0.03}, "Zn3": {"Vzz_1e21_V_per_m2": -0.04, "asymmetry": 0.0, "isotope": "67Zn", "quadrupole_coupling_size_MHz": 0.121, "highest_NQR_line_MHz": 0.036}}}, "structure": {"cell": {"a": 4.244, "c": 10.398}, "sites": [["Rh", "1a", 0, 0, 0], ["Rh", "1b", 0, 0, 0.5], ["Rh", "2d", "1/3", "2/3", 0.1673], ["Pt", "2d", "1/3", "2/3", 0.6672], ["Zn", "2c", 0, 0, 0.2473], ["Zn", "2d", "1/3", "2/3", 0.4167], ["Zn", "2d", "1/3", "2/3", 0.9193]], "relaxed_in": "r²SCAN", "starting_structure": "a calculated one from the Alexandria database"}, "ground_state": {"method": "r²SCAN", "program": "dft", "energy_above_hull_meV_per_atom": 0, "magnetic_order": "none"}, "notes_on_the_results": {"notes": ["In 10²¹ V/m², Vzz comes out as −0.12 (asymmetry 0.00) at Rh2. That isn't given as a value, since it changes much with the k-points.", "At Pt, a coarser mesh of k-points changes the gradient by 8%.", "By Löwdin's projections in the DFT code, Pt's d orbitals hold 9.31 electrons, and dxy + dx²−y² − (dxz + dyz)/2 − dz² is 0.00, with z along the axis of Vzz. These counts move charge from anions to cations, so they compare only between sites with like neighbours, and to about 0.03 electron. A positive imbalance makes Vzz more positive, but uneven p orbitals, which aren't counted, often outweigh it.", "The gradient at Pt is what is left of large parts that cancel.", "At Rh1, Rh3, Zn1, Zn2 and Zn3, a coarser mesh of k-points may change the gradient by up to a quarter, or by 0.04 × 10²¹ V/m² where it is small.", "At Zn2 the asymmetry comes out as 0.00, and 67Zn's coupling and highest NQR line as 0.076 and 0.023 MHz. Only Vzz is given as a value, and it shows only that the gradient is near zero, since in a metal so small a one may be mostly the k-mesh's noise."]}, "run_times": {"this_property": ["r²SCAN single point with electric field gradients (12 atoms, 1,125 k-points): 61 s on 4 vCPUs (Intel Xeon).", "r²SCAN single point with electric field gradients on a coarser k-mesh as a check (12 atoms, 576 k-points): 49 s on 4 vCPUs (Intel Xeon).", "r²SCAN single point (12 atoms, 576 k-points): 55 s on 4 vCPUs (Intel Xeon).", "Together these used 11 vCPU-minutes."]}}